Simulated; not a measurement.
{"formula": "TiNiRuGa", "space_group": "F-43m", "property": "orbital make-up of the electronic states", "method": {"name": "r²SCAN, with Löwdin's projections of the states", "program": "our DFT code", "known_error": "In our tests on 61 crystals, our DFT code and VASP agreed within 0.05 eV on a centre and 1 point on a share nine times in ten, but another choice of orbitals often changes a share by 10 to 60% of itself, and typically moves a centre by 0.1 eV, or by 0.3 for an early metal's d and 0.7 for a metal's p."}, "notes": ["Our DFT code projects the states on free atoms' orbitals, made orthogonal by Löwdin's method, and our own script averages over energy, so counts and shares are approximate.", "A shell's centre is the mean energy of the middle 80% of its filled states, over all its element's atoms, and its marks are the means around their 10% and 90% points. Its count includes its share of the bonds, so a formally empty shell has one too.", "Energies are from the Fermi level, and states are counted down to −12 eV, or −17 for Ti 3d, Ga 4s and Ga 4p. A shell may have gaps between its marks, so its centre is a mean and needn't be a level. Weight in a distant band can pull a mark far out, and the centre too.", "Densities of states are of both spins, and are converged to about 5%, except beside narrow peaks and in dips. Those at the Fermi level are averaged over about 0.1 eV, so beside a steep edge they take in its tail.", "The rest of the states lies in shells that aren't named, such as most elements' outer s, or in no orbital, as between the atoms. Most metals' empty p shells aren't projected on, so their neighbours' counts and shares take in part of that weight."], "caution": "The crystal's structure or ground state is in some doubt; see the notes after the results.", "values": {"filled_shells": {"Ti 3d": {"electrons_per_atom": 2.8, "centre_eV": -2.69, "lower_mark_eV": -5.3, "upper_mark_eV": -0.7}, "Ni 3d": {"electrons_per_atom": 8.8, "centre_eV": -2.73, "lower_mark_eV": -4.0, "upper_mark_eV": -1.6}, "Ru 4d": {"electrons_per_atom": 7.5, "centre_eV": -2.83, "lower_mark_eV": -5.0, "upper_mark_eV": -1.4}, "Ga 4s": {"electrons_per_atom": 1.2, "centre_eV": -7.87, "lower_mark_eV": -9.2, "upper_mark_eV": -3.2}, "Ga 4p": {"electrons_per_atom": 2.5, "centre_eV": -3.96, "lower_mark_eV": -6.0, "upper_mark_eV": -1.2}}, "states_at_the_fermi_level_per_eV_per_atom": 0.52, "mean_states_per_eV_per_atom_in_ranges_from_the_fermi_level": {"−1.5 to 0 eV": 0.45, "−0.3 to 0 eV": 0.38, "0 to 0.3 eV": 0.8, "0 to 1.5 eV": 0.67}, "shares_at_the_fermi_level_percent": {"Ti 3d": 31, "Ni 3d": 29, "Ru 4d": 23, "Ga 4p": 11, "Ga 4s": 1, "the rest": 5}, "states_at_the_fermi_level_per_eV_per_atom_of_its_element": {"Ti 3d": 0.66, "Ni 3d": 0.61, "Ru 4d": 0.47, "Ga 4s": 0.016, "Ga 4p": 0.23}}, "structure": {"cell": {"a": 5.968}, "sites": [["Ti", "4a", 0, 0, 0], ["Ni", "4c", 0.25, 0.25, 0.25], ["Ru", "4d", 0.75, 0.75, 0.75], ["Ga", "4b", 0.5, 0.5, 0.5]], "relaxed_in": "r²SCAN", "starting_structure": "a calculated one from the Open Quantum Materials Database"}, "ground_state": {"method": "r²SCAN", "program": "our DFT code", "energy_above_hull_meV_per_atom": 38, "magnetic_order": "ferromagnetic"}, "notes_on_the_results": {"notes": ["Within 1.5 eV of the Fermi level the density of states, per eV and atom and averaged over about 0.1 eV, is highest (1.21) at the lower end of that range. Within 1.5 eV of the Fermi level it is lowest (0.14) at −0.90 eV.", "The remaining notes are on the crystal's structure and ground state.", "DFT often gives a metal weak moments that the real one lacks, so this one's may not be real."]}, "run_times": {"this_property": ["Our DFT code, r²SCAN single point with density of states (4 atoms, 10×10×10 k-mesh, 19×19×19 k-mesh for the density of states, spin-polarised): 38 s on 4 vCPUs (AMD EPYC)."]}}